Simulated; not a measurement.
{"material": "amorphous Mg₀.₆Ga₀.₄O₁.₂ on GaSb", "family": "amorphous insulators on silicon, germanium and other cubic channels", "design": {"channel": "GaSb", "host": "Mg", "guest": "Ga", "share": 0.4, "nitrogen": 0}, "what": "one periodic stack of amorphous Mg₀.₆Ga₀.₄O₁.₂ and GaSb(001), with two interfaces", "formula": "Ga84Mg54O120Sb40", "method": "A stack is periodic, with two abrupt interfaces on GaSb(001), and has no native oxide, interlayer, hydrogen or fixed charge. Both of the channel's faces end in Ga. The insulator has just enough extra anions to take the electrons of the faces' cut bonds. The insulator was melted and quenched between the faces by the learned potential PET-MAD, with every mass set to 25 u, under restraints that keep the channel whole, its back bonds free of anions, the anions apart and the film unpolarised. Then r²SCAN relaxed it for up to about eight steps at one k-point, with the channel's inner planes held, and lined up the two sides by the potentials at their atoms. The insulator's edges are medians over 6 cells of the glass alone, which PET-MAD quenched and r²SCAN relaxed. They are from PBE0 with 1/ε∞ of exact exchange, in one snapshot of PET-MAD's zero-point and 300 K vibrations. The channel's edges are HSE06's at r²SCAN's lattice, with the valence edge raised as spin–orbit coupling raises r²SCAN's. The code is our DFT code, but for the channel's lattice and spin–orbit shift and the glass's ε∞, which are VASP's.", "check_against_measurements": {"summary": "This method failed its check, against internal photoemission from one group on 12 channels and photoemission from seven groups on silicon. Between channels, a change in the insulator's conduction edge over the channel's valence edge was 0.68 eV off (root mean square), where 0.5 was allowed and predicting no change gives 0.70. A change of insulator was 0.69 eV off for electrons, against 0.64, and 0.87 for holes, against 0.92. Without silica, both were about twice as far off as predicting no change. Against internal photoemission, the conduction edges of insulators other than silica lay 0.5 eV too low on silicon, on average, and 0.5 eV too high on germanium. Barriers for holes were 0.7 eV too high on average, and Al₂O₃'s and HfO₂'s on silicon 0.9 to 2.3 eV too high. Nine of the alloy channels weren't compared, SiGe among them. The channel's gap, which the barrier for electrons subtracts, is unchecked, as are the density, the permittivity and the bonds.", "properties": {}}, "caveats": ["The potential feels no long-range field, and it sets where the ions near the interface end up, and so the interface's dipole. Melting eight pairs again in r²SCAN moved their mean barriers by up to 0.7 eV, and the standard errors leave that out.", "A stack has a gap if r²SCAN gives it over 0.3 eV at its one k-point. The others are averaged in, and the mean is unsound if they are the majority.", "By our own rule, a cell is partly crystallised if its cations' strongest Bragg peak is over half a perfect crystal's. Glassy ones have 0.15 to 0.4 of it, and some lie between.", "The hybrid's gaps of these glasses can miss those of real films by about 2 eV either way. Silica's is 9.9 eV against a measured 8.9 (Afanas'ev and Stesmans, 2000)."], "this_stack": {"electron_barrier_ev": 0.975, "hole_barrier_ev": 3.823, "r2scan_gap_at_one_k_point_ev": 1.119}, "mean_of_all_stacks": {"electron_barrier_ev": 0.905, "hole_barrier_ev": 3.893, "percent_with_a_gap": 100.0}, "partly_crystallised": false, "strongest_bragg_peak_of_the_cations": 0.15, "mean_atom_of_the_channel_faces": {"bonds_to_insulator_anions": 2.0, "bonds_to_insulator_cations": 0.188, "bonds_along_the_face": 0.0, "share_with_under_four_bonds": 0.0}, "largest_force_left_ev_angstrom": 0.117, "quench_ps": 14.7, "structure_from_learned_potential": {"lattice_angstrom": [[12.272, 0.0, 0.0], [0.0, 12.272, 0.0], [0.0, 0.0, 34.897]], "sites_fractional": [["Ga", 0.9331, 0.9978, 0.4397], ["Ga", 0.2908, 0.2735, 0.4398], ["Ga", 0.0573, 0.54, 0.4446], ["Ga", 0.2448, 0.751, 0.4343], ["Ga", 0.5379, 0.024, 0.4351], ["Ga", 0.7241, 0.2341, 0.4364], ["Ga", 0.4804, 0.4821, 0.4452], ["Ga", 0.7795, 0.7696, 0.4533], ["Sb", 0.1373, 0.3808, 0.3978], ["Sb", 0.3858, 0.1276, 0.3948], ["Sb", 0.1159, 0.8936, 0.3998], ["Sb", 0.3815, 0.6258, 0.3959], ["Sb", 0.6177, 0.3815, 0.3972], ["Sb", 0.8589, 0.1308, 0.3888], ["Sb", 0.6393, 0.8661, 0.3989], ["Sb", 0.8851, 0.6285, 0.4046], ["Ga", 0.0055, 0.255, 0.3526], ["Ga", 0.2497, 0.0019, 0.3531], ["Ga", 0.0029, 0.7547, 0.3549], ["Ga", 0.2534, 0.5035, 0.3514], ["Ga", 0.5031, 0.2542, 0.3508], ["Ga", 0.7445, 0.9929, 0.3495], ["Ga", 0.5053, 0.7523, 0.3527], ["Ga", 0.7546, 0.505, 0.3552], ["Sb", 0.125, 0.125, 0.3077], ["Sb", 0.375, 0.375, 0.3077], ["Sb", 0.125, 0.625, 0.3077], ["Sb", 0.375, 0.875, 0.3077], ["Sb", 0.625, 0.125, 0.3077], ["Sb", 0.875, 0.375, 0.3077], ["Sb", 0.625, 0.625, 0.3077], ["Sb", 0.875, 0.875, 0.3077], ["Ga", 0.0, 0.0, 0.2637], ["Ga", 0.25, 0.25, 0.2637], ["Ga", 0.0, 0.5, 0.2637], ["Ga", 0.25, 0.75, 0.2637], ["Ga", 0.5, 0.0, 0.2637], ["Ga", 0.75, 0.25, 0.2637], ["Ga", 0.5, 0.5, 0.2637], ["Ga", 0.75, 0.75, 0.2637], ["Sb", 0.125, 0.375, 0.2198], ["Sb", 0.375, 0.125, 0.2198], ["Sb", 0.125, 0.875, 0.2198], ["Sb", 0.375, 0.625, 0.2198], ["Sb", 0.625, 0.375, 0.2198], ["Sb", 0.875, 0.125, 0.2198], ["Sb", 0.625, 0.875, 0.2198], ["Sb", 0.875, 0.625, 0.2198], ["Ga", 0.0, 0.25, 0.1758], ["Ga", 0.25, 0.0, 0.1758], ["Ga", 0.0, 0.75, 0.1758], ["Ga", 0.25, 0.5, 0.1758], ["Ga", 0.5, 0.25, 0.1758], ["Ga", 0.75, 0.0, 0.1758], ["Ga", 0.5, 0.75, 0.1758], ["Ga", 0.75, 0.5, 0.1758], ["Sb", 0.125, 0.125, 0.1319], ["Sb", 0.375, 0.375, 0.1319], ["Sb", 0.125, 0.625, 0.1319], ["Sb", 0.375, 0.875, 0.1319], ["Sb", 0.625, 0.125, 0.1319], ["Sb", 0.875, 0.375, 0.1319], ["Sb", 0.625, 0.625, 0.1319], ["Sb", 0.875, 0.875, 0.1319], ["Ga", 0.0064, 0.0005, 0.087], ["Ga", 0.2516, 0.2442, 0.0879], ["Ga", 0.0011, 0.4982, 0.0873], ["Ga", 0.2544, 0.7441, 0.0871], ["Ga", 0.5004, 0.0034, 0.0883], ["Ga", 0.7408, 0.2542, 0.0849], ["Ga", 0.5076, 0.4937, 0.0823], ["Ga", 0.7585, 0.7395, 0.0884], ["Sb", 0.1203, 0.3636, 0.0446], ["Sb", 0.3753, 0.1239, 0.0417], ["Sb", 0.1406, 0.8779, 0.0446], ["Sb", 0.369, 0.6152, 0.0387], ["Sb", 0.6239, 0.3653, 0.0316], ["Sb", 0.8765, 0.1296, 0.0443], ["Sb", 0.6296, 0.8706, 0.0497], ["Sb", 0.8823, 0.6188, 0.0408], ["Ga", 0.9756, 0.2712, 0.9956], ["Ga", 0.2893, 0.9717, 0.995], ["Ga", 0.007, 0.762, 0.0025], ["Ga", 0.2462, 0.4642, 0.9959], ["Ga", 0.4335, 0.262, 0.9853], ["Ga", 0.7871, 0.9612, 0.0098], ["Ga", 0.4942, 0.7648, 0.0049], ["Ga", 0.7835, 0.4799, 0.9902], ["O", 0.1471, 0.1301, 0.7364], ["Ga", 0.5859, 0.4685, 0.5881], ["O", 0.7921, 0.7501, 0.9171], ["Mg", 0.2438, 0.4515, 0.5004], ["O", 0.1616, 0.4962, 0.9524], ["O", 0.5018, 0.9775, 0.4838], ["Mg", 0.2604, 0.9447, 0.7922], ["O", 0.1943, 0.8108, 0.89], ["O", 0.0109, 0.3745, 0.892], ["O", 0.7147, 0.5274, 0.9466], ["O", 0.3506, 0.3619, 0.6564], ["O", 0.718, 0.5468, 0.7882], ["O", 0.1091, 0.5174, 0.8286], ["O", 0.2601, 0.2775, 0.8898], ["Ga", 0.1047, 0.5067, 0.7763], ["O", 0.4151, 0.7127, 0.6081], ["O", 0.4677, 0.4463, 0.8949], ["O", 0.0548, 0.3339, 0.6028], ["O", 0.4749, 0.45, 0.7424], ["Mg", 0.6896, 0.6419, 0.8365], ["O", 0.8365, 0.3784, 0.6168], ["Mg", 0.5608, 0.7488, 0.5827], ["Mg", 0.0133, 0.5983, 0.703], ["O", 0.9499, 0.0889, 0.4804], ["O", 0.3665, 0.3918, 0.4659], ["Mg", 0.2308, 0.0616, 0.6269], ["Mg", 0.3179, 0.4157, 0.9133], ["O", 0.3137, 0.7845, 0.4831], ["Mg", 0.8918, 0.2262, 0.6383], ["O", 0.1122, 0.4746, 0.6781], ["Mg", 0.7972, 0.8184, 0.628], ["Mg", 0.7848, 0.046, 0.6832], ["Ga", 0.6883, 0.8196, 0.7788], ["O", 0.8053, 0.9086, 0.7691], ["O", 0.3071, 0.2769, 0.7292], ["Ga", 0.445, 0.8655, 0.734], ["Mg", 0.1049, 0.3269, 0.7036], ["O", 0.0565, 0.7602, 0.7078], ["O", 0.0805, 0.1193, 0.8853], ["O", 0.7737, 0.2867, 0.6815], ["O", 0.9198, 0.0346, 0.8214], ["O", 0.0947, 0.2102, 0.8152], ["Mg", 0.8313, 0.0649, 0.7684], ["O", 0.3077, 0.3195, 0.8033], ["O", 0.1973, 0.745, 0.8086], ["Mg", 0.2456, 0.6097, 0.8379], ["Ga", 0.4822, 0.1247, 0.9022], ["O", 0.2483, 0.5036, 0.61], ["O", 0.0125, 0.2233, 0.6772], ["Ga", 0.7799, 0.2555, 0.7329], ["Mg", 0.5617, 0.1362, 0.7315], ["Mg", 0.9008, 0.6787, 0.8838], ["Mg", 0.9894, 0.8604, 0.5096], ["O", 0.8822, 0.5381, 0.6694], ["O", 0.2115, 0.5811, 0.7506], ["Ga", 0.6126, 0.233, 0.8194], ["O", 0.6294, 0.131, 0.4569], ["Mg", 0.6938, 0.0971, 0.9271], ["Ga", 0.8451, 0.6284, 0.7729], ["Mg", 0.3776, 0.7207, 0.6631], ["O", 0.2976, 0.1835, 0.5945], ["O", 0.918, 0.3811, 0.8177], ["Ga", 0.7641, 0.6241, 0.685], ["Mg", 0.3269, 0.9049, 0.874], ["O", 0.3717, 0.5703, 0.6833], ["Ga", 0.9804, 0.4844, 0.8566], ["O", 0.2746, 0.889, 0.7391], ["O", 0.5767, 0.7541, 0.9582], ["O", 0.7671, 0.8944, 0.6758], ["O", 0.5989, 0.6342, 0.8836], ["Ga", 0.218, 0.216, 0.7747], ["O", 0.139, 0.9522, 0.826], ["Mg", 0.9673, 0.5764, 0.5317], ["O", 0.138, 0.9581, 0.5929], ["Ga", 0.0204, 0.4593, 0.9357], ["O", 0.5914, 0.7791, 0.8185], ["O", 0.2186, 0.7574, 0.5649], ["Mg", 0.591, 0.8825, 0.8644], ["Ga", 0.0584, 0.0702, 0.8361], ["O", 0.4807, 0.7864, 0.5346], ["O", 0.0473, 0.4718, 0.4929], ["O", 0.4021, 0.164, 0.9472], ["O", 0.9634, 0.1104, 0.6036], ["Mg", 0.9752, 0.4632, 0.6279], ["Mg", 0.4354, 0.6625, 0.5035], ["O", 0.2148, 0.9984, 0.9513], ["O", 0.52, 0.2269, 0.7754], ["O", 0.6621, 0.3586, 0.844], ["Mg", 0.25, 0.0242, 0.7127], ["O", 0.4684, 0.8507, 0.6792], ["Mg", 0.3229, 0.3456, 0.5977], ["O", 0.083, 0.7475, 0.9581], ["O", 0.9062, 0.9047, 0.5554], ["O", 0.015, 0.5826, 0.9026], ["O", 0.8835, 0.8498, 0.9916], ["Mg", 0.7545, 0.8837, 0.5366], ["O", 0.1215, 0.9431, 0.5009], ["O", 0.4414, 0.4435, 0.5748], ["O", 0.7999, 0.2777, 0.4774], ["O", 0.5981, 0.8149, 0.7384], ["O", 0.7514, 0.1178, 0.6325], ["O", 0.2971, 0.1033, 0.7979], ["Ga", 0.773, 0.4217, 0.8158], ["Mg", 0.6239, 0.2214, 0.6446], ["O", 0.6446, 0.3721, 0.5525], ["O", 0.1621, 0.6437, 0.4604], ["O", 0.6071, 0.3978, 0.6358], ["Ga", 0.404, 0.8924, 0.5094], ["O", 0.0956, 0.3611, 0.7585], ["Mg", 0.572, 0.1067, 0.5095], ["O", 0.9735, 0.5668, 0.7577], ["O", 0.7529, 0.9841, 0.9589], ["Ga", 0.4984, 0.8746, 0.9357], ["O", 0.4081, 0.6249, 0.8289], ["O", 0.2239, 0.2033, 0.4782], ["Mg", 0.1955, 0.7455, 0.7512], ["O", 0.2388, 0.3645, 0.5458], ["Mg", 0.496, 0.4372, 0.6794], ["O", 0.1301, 0.9931, 0.6731], ["Ga", 0.9862, 0.9642, 0.5949], ["Ga", 0.9894, 0.2868, 0.7866], ["O", 0.707, 0.0585, 0.5404], ["O", 0.7367, 0.7422, 0.503], ["O", 0.6001, 0.2195, 0.9152], ["O", 0.9192, 0.4068, 0.9726], ["O", 0.024, 0.5645, 0.5851], ["Mg", 0.4513, 0.9928, 0.6513], ["Mg", 0.1131, 0.2735, 0.8723], ["Mg", 0.2755, 0.2121, 0.5336], ["Mg", 0.6341, 0.4672, 0.7497], ["Ga", 0.8458, 0.8761, 0.9397], ["O", 0.7408, 0.9299, 0.8547], ["O", 0.0202, 0.1929, 0.9551], ["Mg", 0.3365, 0.2032, 0.8459], ["Ga", 0.3028, 0.8205, 0.6016], ["O", 0.4546, 0.8205, 0.8901], ["O", 0.0457, 0.716, 0.5255], ["O", 0.2991, 0.5897, 0.5229], ["O", 0.8388, 0.5491, 0.852], ["O", 0.9122, 0.269, 0.5417], ["Mg", 0.3511, 0.583, 0.5785], ["Ga", 0.036, 0.095, 0.702], ["O", 0.3305, 0.0001, 0.5355], ["O", 0.6956, 0.7059, 0.6495], ["Mg", 0.6031, 0.3699, 0.8974], ["Ga", 0.6795, 0.0357, 0.5941], ["Ga", 0.1977, 0.7047, 0.5138], ["Ga", 0.7521, 0.4208, 0.6589], ["Ga", 0.0285, 0.217, 0.5719], ["O", 0.3362, 0.0929, 0.6723], ["O", 0.3553, 0.956, 0.6098], ["O", 0.7956, 0.7324, 0.8064], ["O", 0.9718, 0.785, 0.8516], ["O", 0.92, 0.0122, 0.7132], ["Ga", 0.6698, 0.661, 0.93], ["O", 0.4117, 0.8799, 0.9796], ["Mg", 0.1347, 0.4468, 0.5765], ["Ga", 0.4111, 0.3292, 0.7657], ["Ga", 0.3724, 0.2333, 0.6835], ["Mg", 0.4982, 0.3483, 0.5322], ["Ga", 0.9645, 0.1008, 0.9197], ["Mg", 0.799, 0.3767, 0.5621], ["O", 0.1264, 0.1379, 0.5422], ["O", 0.293, 0.5801, 0.8928], ["Mg", 0.2536, 0.1322, 0.9217], ["O", 0.908, 0.2059, 0.755], ["O", 0.5405, 0.549, 0.4877], ["O", 0.8166, 0.701, 0.7263], ["Mg", 0.1145, 0.8866, 0.9323], ["Mg", 0.4496, 0.0591, 0.7996], ["O", 0.5452, 0.0843, 0.6141], ["O", 0.5678, 0.9944, 0.9119], ["O", 0.685, 0.8785, 0.5899], ["Mg", 0.0702, 0.721, 0.5862], ["O", 0.9674, 0.9488, 0.9222], ["Mg", 0.867, 0.8716, 0.8236], ["O", 0.3974, 0.9013, 0.8184], ["Mg", 0.1031, 0.1043, 0.4875], ["Mg", 0.4155, 0.0893, 0.577], ["O", 0.3469, 0.0635, 0.8821], ["O", 0.5222, 0.2355, 0.6883], ["Mg", 0.8742, 0.8569, 0.7194], ["Ga", 0.1842, 0.9893, 0.5448], ["O", 0.9824, 0.8313, 0.6266], ["Ga", 0.442, 0.7575, 0.8079], ["O", 0.7212, 0.3461, 0.768], ["O", 0.6714, 0.5054, 0.6966], ["Mg", 0.9098, 0.3765, 0.4968], ["Mg", 0.1638, 0.6482, 0.9223], ["Mg", 0.6311, 0.817, 0.6849], ["Ga", 0.1, 0.8432, 0.6662], ["Ga", 0.7942, 0.0687, 0.8511], ["O", 0.8286, 0.1292, 0.8975], ["O", 0.2256, 0.7761, 0.6468], ["O", 0.7166, 0.1174, 0.7274], ["O", 0.4038, 0.7276, 0.7563], ["O", 0.5006, 0.1577, 0.8454], ["O", 0.6217, 0.6047, 0.5705], ["O", 0.8316, 0.4977, 0.5242], ["Ga", 0.4482, 0.5878, 0.8797], ["Mg", 0.6896, 0.584, 0.5189], ["O", 0.7252, 0.1375, 0.8115], ["Mg", 0.8347, 0.1525, 0.5124], ["O", 0.35, 0.381, 0.9705], ["Ga", 0.1132, 0.8123, 0.8451], ["Ga", 0.2559, 0.4908, 0.6617], ["O", 0.8831, 0.8764, 0.4659], ["O", 0.457, 0.1961, 0.5333], ["Mg", 0.3694, 0.5759, 0.7416], ["O", 0.472, 0.0116, 0.7451]]}, "structure_after_r2scan": {"lattice_angstrom": [[12.272, 0.0, 0.0], [0.0, 12.272, 0.0], [0.0, 0.0, 34.897]], "sites_fractional": [["Ga", 0.9259, 0.0017, 0.4373], ["Ga", 0.2841, 0.2761, 0.4431], ["Ga", 0.0504, 0.5405, 0.4426], ["Ga", 0.2345, 0.7529, 0.4332], ["Ga", 0.53, 0.0248, 0.4357], ["Ga", 0.7106, 0.2364, 0.4351], ["Ga", 0.4674, 0.4865, 0.446], ["Ga", 0.7692, 0.7723, 0.4517], ["Sb", 0.1364, 0.3825, 0.3982], ["Sb", 0.3795, 0.1315, 0.3966], ["Sb", 0.1095, 0.8975, 0.3994], ["Sb", 0.3731, 0.6282, 0.3959], ["Sb", 0.6069, 0.386, 0.3975], ["Sb", 0.8509, 0.1366, 0.3878], ["Sb", 0.6328, 0.8691, 0.3989], ["Sb", 0.879, 0.63, 0.4045], ["Ga", 0.0047, 0.255, 0.3526], ["Ga", 0.2485, 0.0026, 0.3533], ["Ga", 0.0006, 0.7544, 0.3547], ["Ga", 0.2517, 0.502, 0.3507], ["Ga", 0.4999, 0.2525, 0.351], ["Ga", 0.7429, 0.9918, 0.3491], ["Ga", 0.5035, 0.7514, 0.3526], ["Ga", 0.7521, 0.5043, 0.3553], ["Sb", 0.125, 0.125, 0.3077], ["Sb", 0.375, 0.375, 0.3077], ["Sb", 0.125, 0.625, 0.3077], ["Sb", 0.375, 0.875, 0.3077], ["Sb", 0.625, 0.125, 0.3077], ["Sb", 0.875, 0.375, 0.3077], ["Sb", 0.625, 0.625, 0.3077], ["Sb", 0.875, 0.875, 0.3077], ["Ga", 0.0, 0.0, 0.2637], ["Ga", 0.25, 0.25, 0.2637], ["Ga", 0.0, 0.5, 0.2637], ["Ga", 0.25, 0.75, 0.2637], ["Ga", 0.5, 0.0, 0.2637], ["Ga", 0.75, 0.25, 0.2637], ["Ga", 0.5, 0.5, 0.2637], ["Ga", 0.75, 0.75, 0.2637], ["Sb", 0.125, 0.375, 0.2198], ["Sb", 0.375, 0.125, 0.2198], ["Sb", 0.125, 0.875, 0.2198], ["Sb", 0.375, 0.625, 0.2198], ["Sb", 0.625, 0.375, 0.2198], ["Sb", 0.875, 0.125, 0.2198], ["Sb", 0.625, 0.875, 0.2198], ["Sb", 0.875, 0.625, 0.2198], ["Ga", 0.0, 0.25, 0.1758], ["Ga", 0.25, 0.0, 0.1758], ["Ga", 0.0, 0.75, 0.1758], ["Ga", 0.25, 0.5, 0.1758], ["Ga", 0.5, 0.25, 0.1758], ["Ga", 0.75, 0.0, 0.1758], ["Ga", 0.5, 0.75, 0.1758], ["Ga", 0.75, 0.5, 0.1758], ["Sb", 0.125, 0.125, 0.1319], ["Sb", 0.375, 0.375, 0.1319], ["Sb", 0.125, 0.625, 0.1319], ["Sb", 0.375, 0.875, 0.1319], ["Sb", 0.625, 0.125, 0.1319], ["Sb", 0.875, 0.375, 0.1319], ["Sb", 0.625, 0.625, 0.1319], ["Sb", 0.875, 0.875, 0.1319], ["Ga", 0.0065, 0.0012, 0.0874], ["Ga", 0.2523, 0.2424, 0.088], ["Ga", 0.0027, 0.4959, 0.0878], ["Ga", 0.2546, 0.7438, 0.0874], ["Ga", 0.5012, 0.0028, 0.0886], ["Ga", 0.741, 0.2529, 0.0851], ["Ga", 0.5068, 0.4942, 0.0823], ["Ga", 0.7587, 0.7387, 0.0886], ["Sb", 0.1189, 0.3596, 0.0449], ["Sb", 0.3764, 0.1225, 0.042], ["Sb", 0.1396, 0.8777, 0.0453], ["Sb", 0.3666, 0.614, 0.0386], ["Sb", 0.6232, 0.3645, 0.0313], ["Sb", 0.8757, 0.1276, 0.0444], ["Sb", 0.6292, 0.8694, 0.0498], ["Sb", 0.8835, 0.6168, 0.0418], ["Ga", 0.9741, 0.2678, 0.996], ["Ga", 0.2887, 0.9701, 0.9968], ["Ga", 0.0062, 0.7596, 0.0038], ["Ga", 0.2446, 0.4626, 0.997], ["Ga", 0.4362, 0.2626, 0.9866], ["Ga", 0.7868, 0.9585, 0.0103], ["Ga", 0.493, 0.7631, 0.0058], ["Ga", 0.7846, 0.4796, 0.9922], ["O", 0.1487, 0.0982, 0.7455], ["Ga", 0.572, 0.4583, 0.5845], ["O", 0.7891, 0.7497, 0.9166], ["Mg", 0.2197, 0.4528, 0.5029], ["O", 0.1588, 0.4944, 0.9539], ["O", 0.4865, 0.9813, 0.4842], ["Mg", 0.2571, 0.9553, 0.7918], ["O", 0.194, 0.8119, 0.8927], ["O", 0.0092, 0.3714, 0.8933], ["O", 0.7167, 0.5299, 0.9493], ["O", 0.3365, 0.3597, 0.6594], ["O", 0.7133, 0.5427, 0.7876], ["O", 0.1047, 0.5131, 0.8295], ["O", 0.2586, 0.2735, 0.8912], ["Ga", 0.1012, 0.5086, 0.7768], ["O", 0.3939, 0.7115, 0.6067], ["O", 0.4682, 0.4374, 0.8953], ["O", 0.011, 0.3426, 0.6051], ["O", 0.4736, 0.443, 0.7405], ["Mg", 0.6892, 0.6368, 0.8365], ["O", 0.7821, 0.4276, 0.6073], ["Mg", 0.5442, 0.7451, 0.5814], ["Mg", 0.0082, 0.6052, 0.701], ["O", 0.9353, 0.091, 0.4791], ["O", 0.3626, 0.391, 0.4722], ["Mg", 0.2107, 0.0636, 0.6285], ["Mg", 0.3184, 0.4101, 0.9149], ["O", 0.2994, 0.7862, 0.4827], ["Mg", 0.9432, 0.2464, 0.6451], ["O", 0.1229, 0.4869, 0.6875], ["Mg", 0.7831, 0.8165, 0.6274], ["Mg", 0.7785, 0.0489, 0.6786], ["Ga", 0.6872, 0.813, 0.7773], ["O", 0.8014, 0.9056, 0.7671], ["O", 0.2963, 0.2715, 0.7309], ["Ga", 0.4451, 0.864, 0.7357], ["Mg", 0.13, 0.3383, 0.7079], ["O", 0.0121, 0.7696, 0.7014], ["O", 0.0779, 0.1145, 0.885], ["O", 0.814, 0.2993, 0.6771], ["O", 0.9191, 0.0318, 0.8191], ["O", 0.0948, 0.2072, 0.816], ["Mg", 0.8269, 0.063, 0.7651], ["O", 0.3086, 0.3176, 0.8046], ["O", 0.2026, 0.7362, 0.8153], ["Mg", 0.2467, 0.5963, 0.8392], ["Ga", 0.485, 0.1203, 0.9034], ["O", 0.2341, 0.5029, 0.6122], ["O", 0.0571, 0.2209, 0.6819], ["Ga", 0.794, 0.2581, 0.7283], ["Mg", 0.5626, 0.1352, 0.7314], ["Mg", 0.8993, 0.6769, 0.8835], ["Mg", 0.9721, 0.8685, 0.5064], ["O", 0.8901, 0.5584, 0.6663], ["O", 0.2229, 0.5767, 0.7579], ["Ga", 0.6121, 0.2286, 0.8186], ["O", 0.6202, 0.1322, 0.4579], ["Mg", 0.6968, 0.0923, 0.9263], ["Ga", 0.8393, 0.6258, 0.7709], ["Mg", 0.3645, 0.7239, 0.6625], ["O", 0.2797, 0.1856, 0.5966], ["O", 0.9159, 0.3733, 0.819], ["Ga", 0.7599, 0.6151, 0.682], ["Mg", 0.3264, 0.9022, 0.8741], ["O", 0.372, 0.5736, 0.6836], ["Ga", 0.9772, 0.48, 0.8574], ["O", 0.2793, 0.8831, 0.7414], ["O", 0.5738, 0.7509, 0.9588], ["O", 0.7569, 0.8951, 0.6747], ["O", 0.599, 0.6288, 0.8844], ["Ga", 0.2179, 0.2075, 0.7774], ["O", 0.1379, 0.9481, 0.8264], ["Mg", 0.9524, 0.5796, 0.5263], ["O", 0.1157, 0.9691, 0.5939], ["Ga", 0.0187, 0.4575, 0.9367], ["O", 0.5917, 0.7768, 0.819], ["O", 0.1908, 0.7831, 0.5611], ["Mg", 0.5964, 0.8761, 0.8661], ["Ga", 0.056, 0.0662, 0.8358], ["O", 0.4651, 0.7888, 0.5343], ["O", 0.0376, 0.4726, 0.4914], ["O", 0.406, 0.1654, 0.9481], ["O", 0.9468, 0.1197, 0.6077], ["Mg", 0.9219, 0.4913, 0.6175], ["Mg", 0.4156, 0.6661, 0.5033], ["O", 0.2148, 0.9999, 0.9534], ["O", 0.5237, 0.2321, 0.7742], ["O", 0.6616, 0.3554, 0.8417], ["Mg", 0.2402, 0.0068, 0.7113], ["O", 0.4587, 0.8497, 0.6798], ["Mg", 0.3082, 0.3454, 0.5993], ["O", 0.0838, 0.7455, 0.9598], ["O", 0.8911, 0.9178, 0.5524], ["O", 0.012, 0.5806, 0.9036], ["O", 0.8801, 0.8441, 0.9925], ["Mg", 0.7379, 0.887, 0.5348], ["O", 0.1062, 0.9482, 0.4998], ["O", 0.4235, 0.439, 0.5743], ["O", 0.7869, 0.2809, 0.476], ["O", 0.5915, 0.8079, 0.7385], ["O", 0.7171, 0.1115, 0.6311], ["O", 0.304, 0.104, 0.8017], ["Ga", 0.7733, 0.4181, 0.8136], ["Mg", 0.5837, 0.2036, 0.6373], ["O", 0.6176, 0.3646, 0.5463], ["O", 0.152, 0.6458, 0.4595], ["O", 0.5791, 0.375, 0.6332], ["Ga", 0.3885, 0.8947, 0.5088], ["O", 0.0944, 0.3621, 0.7609], ["Mg", 0.5523, 0.1127, 0.5097], ["O", 0.973, 0.5718, 0.7569], ["O", 0.7559, 0.983, 0.9592], ["Ga", 0.4957, 0.8711, 0.9362], ["O", 0.4106, 0.6184, 0.8305], ["O", 0.2051, 0.2136, 0.4804], ["Mg", 0.2342, 0.737, 0.7619], ["O", 0.2128, 0.3678, 0.5494], ["Mg", 0.4845, 0.4318, 0.6788], ["O", 0.1192, 0.9886, 0.6742], ["Ga", 0.9652, 0.9745, 0.5938], ["Ga", 0.9897, 0.2837, 0.7871], ["O", 0.6874, 0.0575, 0.5391], ["O", 0.727, 0.7466, 0.5019], ["O", 0.6039, 0.2144, 0.9146], ["O", 0.9186, 0.4051, 0.9741], ["O", 0.0076, 0.5735, 0.5804], ["Mg", 0.4335, 0.9863, 0.6495], ["Mg", 0.1111, 0.2689, 0.8738], ["Mg", 0.2509, 0.2156, 0.536], ["Mg", 0.6351, 0.4604, 0.7473], ["Ga", 0.8463, 0.8724, 0.9405], ["O", 0.741, 0.9285, 0.8536], ["O", 0.017, 0.1901, 0.9552], ["Mg", 0.3398, 0.2026, 0.8476], ["Ga", 0.281, 0.8176, 0.6008], ["O", 0.4555, 0.8178, 0.89], ["O", 0.0261, 0.7217, 0.5214], ["O", 0.2782, 0.5943, 0.525], ["O", 0.8367, 0.5459, 0.8521], ["O", 0.8911, 0.2708, 0.5399], ["Mg", 0.338, 0.5761, 0.5786], ["Ga", 0.0373, 0.0936, 0.7086], ["O", 0.3109, 0.9985, 0.5355], ["O", 0.6847, 0.7018, 0.6492], ["Mg", 0.6039, 0.3619, 0.8954], ["Ga", 0.6581, 0.0289, 0.592], ["Ga", 0.1801, 0.71, 0.5122], ["Ga", 0.722, 0.3993, 0.6535], ["Ga", 0.0021, 0.2201, 0.5708], ["O", 0.3238, 0.0868, 0.6733], ["O", 0.3301, 0.953, 0.6106], ["O", 0.7943, 0.7286, 0.8058], ["O", 0.9703, 0.7851, 0.852], ["O", 0.9123, 0.0174, 0.7106], ["Ga", 0.669, 0.6594, 0.9308], ["O", 0.41, 0.8772, 0.9805], ["Mg", 0.1129, 0.4498, 0.5817], ["Ga", 0.4081, 0.326, 0.7663], ["Ga", 0.3599, 0.2262, 0.6846], ["Mg", 0.4664, 0.3511, 0.5266], ["Ga", 0.9635, 0.0968, 0.9197], ["Mg", 0.7713, 0.3776, 0.5543], ["O", 0.104, 0.1407, 0.5436], ["O", 0.2942, 0.5739, 0.8945], ["Mg", 0.2583, 0.1303, 0.9234], ["O", 0.9168, 0.2011, 0.7528], ["O", 0.5257, 0.5591, 0.4872], ["O", 0.7939, 0.694, 0.7259], ["Mg", 0.1159, 0.8861, 0.9348], ["Mg", 0.4529, 0.0498, 0.8026], ["O", 0.5184, 0.073, 0.6098], ["O", 0.5693, 0.9893, 0.9131], ["O", 0.6704, 0.873, 0.5884], ["Mg", 0.043, 0.7332, 0.5809], ["O", 0.9686, 0.9457, 0.9242], ["Mg", 0.8663, 0.8686, 0.8218], ["O", 0.3915, 0.8969, 0.8187], ["Mg", 0.088, 0.1088, 0.4882], ["Mg", 0.39, 0.0866, 0.5757], ["O", 0.3504, 0.0604, 0.8839], ["O", 0.5099, 0.2236, 0.6872], ["Mg", 0.8696, 0.8538, 0.7159], ["Ga", 0.1659, 0.9811, 0.5453], ["O", 0.9612, 0.8363, 0.6222], ["Ga", 0.4422, 0.7539, 0.8112], ["O", 0.736, 0.349, 0.7633], ["O", 0.6654, 0.492, 0.6921], ["Mg", 0.8991, 0.3778, 0.4935], ["Mg", 0.1623, 0.6456, 0.9236], ["Mg", 0.6247, 0.8122, 0.6851], ["Ga", 0.0777, 0.8449, 0.6629], ["Ga", 0.795, 0.0667, 0.8491], ["O", 0.8297, 0.1246, 0.8959], ["O", 0.2061, 0.7729, 0.6465], ["O", 0.7183, 0.1279, 0.7235], ["O", 0.4021, 0.7226, 0.7594], ["O", 0.5034, 0.1543, 0.8456], ["O", 0.6004, 0.5989, 0.5688], ["O", 0.8157, 0.5003, 0.5196], ["Ga", 0.4495, 0.5795, 0.8807], ["Mg", 0.6729, 0.5904, 0.5164], ["O", 0.7249, 0.1347, 0.8093], ["Mg", 0.8155, 0.1521, 0.5094], ["O", 0.3485, 0.3791, 0.972], ["Ga", 0.1132, 0.8104, 0.8479], ["Ga", 0.2526, 0.4971, 0.6635], ["O", 0.8705, 0.8811, 0.4627], ["O", 0.4311, 0.197, 0.5331], ["Mg", 0.3753, 0.571, 0.7421], ["O", 0.4798, 0.0077, 0.7486]]}, "definitions": "The barrier for holes is the channel's valence edge less the insulator's, and that for electrons is the insulator's conduction edge less the channel's. By our own rule, the glass's valence edge passes over one filled level for every 20 anions, which in oxides usually puts it 0.2 to 0.7 eV under the highest, and with nitrogen can put it further. Its conduction edge passes over up to as many empty levels that are spread over fewer than ten atoms.", "run_times": ["r²SCAN and HSE06 on the channel's crystal in our DFT code (8 atoms): 64 s on 16 vCPUs (AMD EPYC).", "melt, quench and vibrations of the glass with PET-MAD, 6 runs (132 atoms): 2,598 to 3,046 s each on 4 vCPUs (AMD EPYC).", "r²SCAN relaxation of the glass in our DFT code, 6 runs (132 atoms): 172 to 951 s each on 16 vCPUs (AMD EPYC, Intel Xeon).", "levels of the glass in our DFT code, once with HSE06 and twice with dielectric-dependent PBE0, 6 runs (132 atoms): 370 to 1,791 s each on 16 vCPUs (AMD EPYC, Intel Xeon).", "melt and quench of the insulator on the channel with PET-MAD, 10 runs (298 atoms): 902 to 1,756 s each on 16 vCPUs (AMD EPYC, Intel Xeon).", "r²SCAN relaxation of the stack in our DFT code, 10 runs (298 atoms): 430 to 1,107 s each on 16 vCPUs (AMD EPYC, Intel Xeon)."]}